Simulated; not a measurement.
{"material": "amorphous SiO₂/largely crystalline HfO₂ with an oxide layer of 50% Ho and 50% W", "family": "dipole layers between amorphous silica and largely crystalline hafnia", "design": {"dopant": "W", "codopant": "Ho", "share": 50}, "added_cations_1e14_per_cm2": {"Ho": 3.63, "W": 3.63}, "method": "Learned potentials made this structure. NEP89 quenched the two films, and PET-MAD relaxed them, and then, with every mass set to 25 u, melted the middle of the stack at 5000 K, held it at 3200 K for 4.5 ps, cooled it to 1400 K in 9 ps and then to 100 K, and relaxed it. r²SCAN in our DFT code at 500 eV (PAW, Γ point, dipole correction) then relaxed it for up to 12 steps, towards 0.12 eV/Å. Atoms tagged 0 stayed where the potentials put them, and those tagged 2 moved as one body. The undoped stacks' and crystalline oxides' values were calculated beforehand in our DFT code, with the same PAW files. A threshold shift is the vacuum step of a blank, which is the same stack with a layer of HfO₂, less this stack's. The learned potential is poor for open 4f shells, so it melted Y in place of Ho, and only the DFT relaxation tells the two apart. There Ho is trivalent, with its 4f electrons held in the core, so their levels are left out of the gap.", "check_against_measurements": "This method missed its check: for six elements, differences between mean shifts were 0.32 V off, where 0.25 was allowed and predicting no change gives 0.44. That supports a large change's direction, and not its size. The other quantities are unchecked. No measured shift was compared for Ho. No measured shift was compared for W.", "limits": "There is no silicon channel, gate metal or fixed charge, and the layer was put at the interface by hand. The potentials have no explicit long-range electrostatics. PET-MAD's energies favour large dipoles more than r²SCAN's do, so it probably exaggerates differences between layers. The slab's free faces can set its gap. The melt's height is fixed by an assumed volume for each oxide, which the added thickness mostly repeats.", "note": "This is one small glass. Its step scatters from glass to glass by 0.6 to 1.2 V, depending on the layer, so only the mean of many is a prediction. A state's shares are as our DFT code divides it among the atoms, and another division would give other shares.", "caution": "Some of these results are doubtful; see the notes after them.", "zero_of_the_shifts": "The blank only adds HfO₂ to HfO₂, which should shift nothing, yet its vacuum step lies 0.26 ± 0.05 V from that of the stack with no layer, for an unknown cause. So the zero of these shifts is unsure by about that much, and those from the blank were mostly more negative than the measured ones. This layer's mean shift is negative from the blank and positive from the stack with no layer, so the calculation doesn't show which way it moves a threshold.", "threshold_shift_of_all_cells_V": {"mean": -0.226, "standard_error": 0.082, "cells": 126, "mean_from_the_stack_with_no_layer": 0.037}, "r2SCAN": {"vacuum_step_hafnia_less_silica_eV": -0.627, "slab_gap_eV": 2.817, "highest_filled_state_shares": {"O": 0.93, "Si": 0.0, "Hf": 0.06, "Ho": 0.0, "W": 0.0}, "lowest_empty_state_shares": {"O": 0.4, "Si": 0.02, "Hf": 0.02, "Ho": 0.0, "W": 0.56}, "threshold_shift_V": -0.639, "largest_force_left_eV_per_angstrom": 0.119, "dopants": {"Ho": {"effective_coordination_number": 5.26, "oxygen_bond_angstrom": 2.22, "share_of_its_oxygens_on_Si": 0.45, "share_of_its_oxygens_on_Hf": 0.45}, "W": {"effective_coordination_number": 4.13, "oxygen_bond_angstrom": 1.801, "share_of_its_oxygens_on_Si": 0.29, "share_of_its_oxygens_on_Hf": 0.29}}, "Si_O_Si_bridges": 41, "oxygens_on_one_Si": 14, "O_O_bonds": 0}, "structure_from_the_learned_potentials": {"cell_angstrom": [10.5, 10.5, 30.0], "elements": "O O Si O O O O O O Si Si O Si Si Si O O O Si O O O Si O O O Si Si O O Si O O O Si O Si O O Si O O O O O Si O Si O Si Si O O Si Si Si O O O O O Si O O O O Si Si O O O O Hf O O Hf Hf O O Hf O O O Hf O O O O O O O O O Hf O O O Hf Hf O O Hf O Hf O O Hf O Hf O Hf O O O Hf O Hf Hf O O O O O Hf Hf O Hf Hf Hf Hf O O O O O O Hf O O O O Hf O O O Ho W O O O O W W O O Ho O O O O O O O Ho W O O O Ho O", "tags": "01111011100000101111101111100001011011100010001001100011011011101101010121122121111122211211222211222111122221212111122222112112111111221122222211111111111111111111111111", "positions_angstrom": [[4.499, 5.243, 8.099], [1.97, 2.428, 9.697], [7.017, 2.95, 12.899], [6.45, 7.34, 18.485], [0.498, 6.473, 12.903], [5.368, 9.921, 7.929], [7.11, 2.888, 14.538], [8.536, 10.191, 11.142], [10.063, 7.043, 10.459], [0.792, 3.009, 8.75], [7.914, 2.068, 6.475], [8.447, 5.785, 8.609], [2.76, 0.124, 5.735], [0.438, 2.083, 5.965], [8.557, 6.654, 10.011], [2.792, 8.955, 5.322], [0.119, 3.952, 12.295], [7.603, 7.958, 10.261], [0.473, 7.577, 11.708], [8.047, 5.597, 11.15], [1.94, 7.886, 11.122], [0.823, 3.657, 5.58], [6.556, 5.038, 11.113], [6.421, 1.156, 9.852], [0.754, 10.032, 10.208], [8.33, 2.837, 11.994], [10.136, 10.277, 11.37], [3.788, 9.513, 8.123], [1.086, 4.467, 8.031], [6.609, 2.054, 5.47], [2.963, 7.455, 6.152], [5.37, 6.083, 10.652], [4.731, 3.863, 5.845], [6.055, 1.723, 12.502], [4.796, 4.889, 9.624], [4.02, 1.155, 5.316], [3.058, 2.727, 10.856], [2.591, 10.258, 12.112], [5.931, 9.808, 11.499], [8.201, 5.135, 7.152], [9.337, 1.757, 5.722], [6.716, 5.608, 6.583], [10.409, 1.289, 11.959], [8.079, 3.522, 7.179], [2.84, 0.066, 7.354], [6.01, 0.874, 8.345], [6.178, 3.985, 9.915], [5.057, 2.26, 6.003], [9.622, 5.495, 6.381], [9.884, 2.777, 11.467], [5.59, 0.872, 11.185], [3.342, 8.028, 7.629], [1.396, 0.926, 5.275], [5.08, 5.308, 6.57], [2.237, 9.474, 10.781], [1.517, 9.747, 15.784], [7.493, 1.018, 7.666], [4.154, 1.504, 10.805], [6.326, 4.432, 12.63], [1.676, 6.366, 6.169], [3.588, 4.178, 10.355], [5.973, 5.931, 17.826], [10.032, 3.022, 9.85], [4.261, 6.503, 5.772], [3.411, 9.567, 9.686], [8.705, 5.059, 13.929], [0.707, 5.04, 6.519], [7.4, 9.033, 11.524], [0.707, 1.94, 7.547], [2.594, 2.821, 12.37], [5.08, 1.998, 7.616], [6.067, 5.748, 16.258], [9.047, 4.722, 23.186], [9.043, 0.089, 21.006], [7.244, 10.019, 19.193], [3.795, 2.135, 24.292], [7.295, 2.136, 24.294], [2.222, 4.938, 20.908], [5.544, 6.084, 24.667], [2.095, 9.014, 19.236], [2.032, 10.2, 21.039], [5.504, 2.185, 20.908], [9.129, 7.756, 20.576], [9.898, 7.127, 16.874], [0.291, 8.858, 22.91], [9.048, 3.28, 24.716], [3.795, 8.858, 22.907], [1.974, 7.496, 20.743], [2.836, 9.45, 14.777], [3.799, 6.136, 22.708], [0.41, 3.266, 14.729], [3.339, 6.915, 16.297], [7.289, 8.856, 22.909], [9.04, 9.97, 23.193], [7.293, 6.138, 22.708], [9.041, 0.836, 24.666], [5.222, 7.974, 14.564], [0.285, 6.452, 20.407], [5.543, 9.974, 23.196], [7.3, 3.608, 22.9], [2.044, 3.277, 24.71], [0.389, 1.037, 20.679], [5.49, 10.227, 21.05], [5.592, 3.561, 19.44], [9.095, 5.032, 20.893], [0.296, 6.138, 22.707], [5.548, 4.724, 23.185], [5.544, 0.839, 24.673], [0.292, 7.381, 24.296], [8.882, 8.883, 17.305], [3.794, 7.382, 24.296], [10.373, 2.701, 19.724], [9.039, 8.526, 24.721], [5.95, 2.475, 17.345], [9.03, 4.152, 18.979], [0.415, 7.814, 18.689], [9.187, 9.225, 19.195], [0.294, 2.134, 24.29], [2.043, 6.082, 24.663], [3.798, 3.606, 22.898], [2.043, 0.835, 24.663], [0.291, 0.887, 22.707], [5.421, 7.618, 20.836], [7.157, 0.966, 20.626], [7.29, 7.382, 24.297], [2.026, 2.218, 20.956], [1.809, 3.531, 19.433], [2.043, 9.969, 23.191], [5.357, 8.979, 19.248], [3.832, 6.394, 20.513], [5.062, 9.14, 17.106], [1.33, 2.492, 17.524], [9.368, 3.43, 17.043], [0.563, 5.04, 18.947], [3.801, 0.887, 22.709], [2.043, 8.525, 24.719], [3.766, 1.164, 20.628], [7.615, 2.641, 19.604], [7.291, 0.888, 22.71], [0.296, 3.607, 22.896], [5.54, 8.529, 24.725], [2.047, 4.721, 23.185], [9.044, 6.084, 24.665], [5.546, 3.282, 24.711], [0.247, 8.83, 15.47], [6.853, 6.493, 14.382], [10.424, 5.007, 13.904], [8.978, 6.076, 18.197], [2.235, 9.359, 17.164], [10.402, 8.984, 12.379], [0.329, 5.768, 15.493], [0.052, 2.313, 16.278], [6.047, 1.857, 15.702], [0.349, 10.369, 19.061], [4.612, 5.359, 18.639], [8.614, 9.44, 15.153], [9.415, 0.95, 16.118], [3.716, 2.79, 19.19], [7.615, 8.405, 13.002], [6.756, 0.262, 15.603], [5.472, 4.911, 21.014], [3.77, 10.355, 19.139], [3.678, 7.781, 19.005], [7.29, 6.474, 20.505], [4.048, 8.398, 15.836], [1.322, 0.829, 15.384], [8.46, 7.305, 15.436], [4.425, 1.738, 15.033], [2.676, 1.15, 13.642], [6.995, 4.864, 18.665]]}, "structure_after_r2SCAN": {"cell_angstrom": [10.5, 10.5, 30.0], "elements": "O O Si O O O O O O Si Si O Si Si Si O O O Si O O O Si O O O Si Si O O Si O O O Si O Si O O Si O O O O O Si O Si O Si Si O O Si Si Si O O O O O Si O O O O Si Si O O O O Hf O O Hf Hf O O Hf O O O Hf O O O O O O O O O Hf O O O Hf Hf O O Hf O Hf O O Hf O Hf O Hf O O O Hf O Hf Hf O O O O O Hf Hf O Hf Hf Hf Hf O O O O O O Hf O O O O Hf O O O Ho W O O O O W W O O Ho O O O O O O O Ho W O O O Ho O", "tags": "01111011100000101111101111100001011011100010001001100011011011101101010121122121111122211211222211222111122221212111122222112112111111221122222211111111111111111111111111", "positions_angstrom": [[4.499, 5.243, 8.099], [1.9, 2.404, 9.754], [7.023, 2.8, 12.835], [6.37, 7.0, 18.219], [0.419, 6.346, 12.845], [5.368, 9.921, 7.929], [7.129, 2.67, 14.462], [8.467, 10.075, 11.075], [10.01, 7.027, 10.439], [0.792, 3.009, 8.75], [7.914, 2.068, 6.475], [8.447, 5.785, 8.609], [2.76, 0.124, 5.735], [0.438, 2.083, 5.965], [8.516, 6.618, 10.004], [2.792, 8.955, 5.322], [0.138, 3.838, 12.083], [7.507, 7.88, 10.172], [0.428, 7.497, 11.706], [8.019, 5.547, 11.144], [1.902, 7.813, 11.13], [0.823, 3.657, 5.58], [6.554, 4.928, 11.072], [6.397, 1.124, 9.856], [0.672, 9.875, 10.12], [8.292, 2.728, 11.87], [10.068, 10.164, 11.288], [3.788, 9.513, 8.123], [1.086, 4.467, 8.031], [6.609, 2.054, 5.47], [2.963, 7.455, 6.152], [5.355, 5.98, 10.676], [4.731, 3.863, 5.845], [6.052, 1.572, 12.468], [4.784, 4.83, 9.61], [4.02, 1.155, 5.316], [3.035, 2.679, 10.878], [2.468, 10.249, 12.015], [5.853, 9.699, 11.413], [8.201, 5.135, 7.152], [9.337, 1.757, 5.722], [6.716, 5.608, 6.583], [10.346, 1.19, 11.808], [8.079, 3.522, 7.179], [2.84, 0.066, 7.354], [6.01, 0.874, 8.345], [6.177, 3.924, 9.839], [5.057, 2.26, 6.003], [9.622, 5.495, 6.381], [9.834, 2.67, 11.323], [5.532, 0.772, 11.151], [3.342, 8.028, 7.629], [1.396, 0.926, 5.275], [5.08, 5.308, 6.57], [2.163, 9.392, 10.726], [1.474, 9.418, 15.533], [7.493, 1.018, 7.666], [4.116, 1.444, 10.781], [6.315, 4.276, 12.569], [1.676, 6.366, 6.169], [3.579, 4.102, 10.318], [5.893, 5.595, 17.562], [9.946, 2.966, 9.718], [4.261, 6.503, 5.772], [3.373, 9.519, 9.672], [8.722, 4.766, 13.808], [0.707, 5.04, 6.519], [7.32, 8.93, 11.446], [0.707, 1.94, 7.547], [2.632, 2.788, 12.404], [5.08, 1.998, 7.616], [6.006, 5.417, 15.991], [8.938, 4.388, 22.893], [8.938, -0.255, 20.712], [7.137, 9.692, 18.9], [3.686, 1.801, 23.999], [7.186, 1.802, 24.001], [2.121, 4.601, 20.631], [5.436, 5.75, 24.374], [2.0, 8.676, 18.963], [1.926, 9.872, 20.748], [5.403, 1.843, 20.629], [9.004, 7.409, 20.286], [9.846, 6.802, 16.648], [0.182, 8.524, 22.617], [8.939, 2.945, 24.423], [3.686, 8.523, 22.614], [1.872, 7.163, 20.469], [2.793, 9.171, 14.518], [3.69, 5.802, 22.415], [0.385, 2.963, 14.467], [3.269, 6.587, 15.973], [7.181, 8.522, 22.616], [8.931, 9.636, 22.9], [7.184, 5.803, 22.415], [8.932, 0.502, 24.373], [5.173, 7.634, 14.263], [0.178, 6.118, 20.139], [5.434, 9.64, 22.903], [7.191, 3.273, 22.607], [1.935, 2.943, 24.417], [0.282, 0.702, 20.386], [5.384, 9.891, 20.757], [5.494, 3.223, 19.182], [8.987, 4.701, 20.614], [0.187, 5.804, 22.414], [5.439, 4.39, 22.892], [5.435, 0.505, 24.38], [0.183, 7.047, 24.003], [8.809, 8.564, 17.03], [3.685, 7.048, 24.003], [10.274, 2.371, 19.438], [8.93, 8.191, 24.428], [5.922, 2.078, 17.176], [8.929, 3.811, 18.711], [0.315, 7.48, 18.437], [9.071, 8.893, 18.922], [0.185, 1.8, 23.997], [1.934, 5.748, 24.37], [3.689, 3.272, 22.605], [1.935, 0.501, 24.37], [0.182, 0.553, 22.414], [5.329, 7.275, 20.554], [7.052, 0.626, 20.344], [7.181, 7.047, 24.004], [1.92, 1.878, 20.654], [1.713, 3.199, 19.15], [1.934, 9.635, 22.898], [5.261, 8.639, 18.965], [3.735, 6.062, 20.234], [4.986, 8.797, 16.819], [1.234, 2.158, 17.262], [9.262, 3.086, 16.773], [0.467, 4.715, 18.68], [3.692, 0.553, 22.416], [1.934, 8.191, 24.426], [3.664, 0.831, 20.336], [7.532, 2.318, 19.37], [7.182, 0.553, 22.417], [0.187, 3.273, 22.603], [5.432, 8.194, 24.432], [1.938, 4.387, 22.892], [8.935, 5.75, 24.372], [5.437, 2.947, 24.418], [0.21, 8.498, 15.22], [6.817, 6.204, 14.194], [10.436, 4.775, 13.753], [8.887, 5.739, 17.921], [2.169, 8.992, 16.905], [10.34, 8.913, 12.35], [0.379, 5.434, 15.37], [-0.034, 2.003, 16.004], [6.054, 1.53, 15.517], [0.241, 10.031, 18.774], [4.526, 5.029, 18.349], [8.603, 9.118, 14.89], [9.342, 0.639, 15.764], [3.623, 2.464, 18.907], [7.565, 8.258, 12.885], [6.742, -0.066, 15.366], [5.376, 4.581, 20.733], [3.676, 10.019, 18.854], [3.585, 7.44, 18.73], [7.19, 6.129, 20.231], [3.994, 8.068, 15.528], [1.27, 0.513, 15.209], [8.445, 6.987, 15.174], [4.424, 1.452, 14.857], [2.628, 1.051, 13.592], [6.904, 4.526, 18.397]]}, "notes_on_the_results": {"known_limit": "Where our DFT code holds a lanthanide's 4f shell in the core, it uses pslibrary's PAW files with an added f projector. That projector was set by agreement with VASP, so a repeat in VASP isn't wholly independent. "}, "run_times": ["melt and quench of 2 cells with the learned potential PET-MAD, 64 runs (170 atoms): 2,266 to 6,085 s each on 4 vCPUs (AMD EPYC, Intel Xeon).", "r²SCAN relaxation in our DFT code, 127 runs (170 atoms): 151 to 2,371 s each on 16 vCPUs (AMD EPYC, Intel Xeon).", "HSE06 single point in our DFT code, 4 runs (170 atoms): 523 to 592 s each on 16 vCPUs (AMD EPYC)."]}